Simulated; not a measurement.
{"formula": "RbBe2(BO3)F2", "space_group": "R32", "property": "second-order optical susceptibility", "method": {"name": "r²SCAN perturbation theory to third order, for the electrons at low frequency with the ions held", "program": "The DFT code, with our own scripts for the figures over directions", "known_error": "In our tests on 17 crystals with gaps over 1.5 eV in r²SCAN, a main entry was typically 15% from the one measured with infrared light and at worst 3 times it, in NaNO₂, and small entries were far rougher."}, "notes": ["The response has local fields but no excitons, and keeps r²SCAN's own gap, which is about 6.8 eV on its k-mesh, though a mesh can miss the band edges.", "d is half of χ⁽²⁾, in Voigt's notation with x along a and z along c. Symmetry, and Kleinman's at low frequency, gives the entries that aren't listed, and all change sign in the inverted crystal.", "A powder's d is Kurtz and Perry's root mean square over orientations, which ignores phase matching. The largest d is a size, without its sign.", "Miller's ratio is the powder's d over the cube of the mean linear susceptibility.", "The remaining notes are on the crystal's structure and ground state.", "The gap in r²SCAN is typically 20 to 30% too narrow, by our tests."], "values": {"powder_d_pm_per_V": 0.36, "largest_d_with_pump_and_harmonic_polarised_alike_pm_per_V": 0.52, "light_polarised_for_that_d": "along a", "d_pm_per_V": {"d11": 0.52}, "refractive_indices_for_light_polarised": {"across c": 1.494, "along c": 1.422}, "miller_ratio_pm_per_V": 0.229}, "structure": {"cell": {"a": 4.442, "c": 19.744}, "sites": [["Rb", "3a", 0, 0, 0], ["Be", "6c", 0, 0, 0.1952], ["B", "3b", 0, 0, 0.5], ["O", "9e", 0.3087, 0, 0.5], ["F", "6c", 0, 0, 0.2725]], "relaxed_in": "r²SCAN", "starting_structure": "a measured one from the Crystallography Open Database"}, "ground_state": {"method": "r²SCAN", "program": "dft", "energy_above_hull_meV_per_atom": 0, "magnetic_order": "none"}, "run_times": {"this_property": ["r²SCAN DFPT Raman tensors and χ⁽²⁾ with their ground state (9 atoms, 4×4×4 k-mesh, 5×5×5 k-mesh for the density and further k-points of its own for the field's response): 15 s on 16 vCPUs (AMD EPYC)."]}}